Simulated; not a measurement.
{"property": "binding of a point defect to a dislocation", "host": "SiC", "host_structure": "4H", "dislocation": "basal 90° Shockley partial", "burgers_vector": "1/3⟨1-100⟩, 1.78 Å long", "line": "⟨11-20⟩", "glide_plane": "(0001)", "core": "Si core", "form": "glide set, with the double-period reconstruction", "defect": "C in place of Si", "series": ["Substitutes for Si, and its vacancy, at the basal 90° Shockley partial (Si core; double period) in 4H-SiC, by defect", "C in place of Si at the dislocations of 4H-SiC, by dislocation"], "definition": "The defect's energy in the perfect crystal less that at its best place found at the core, each over the same cell without it, so that a positive value means attraction. The defect is defined by the atoms added and removed, and may take any shape. The main value has the Fermi level at the middle of each method's own gap, and on each side the charge that HSE06 makes stable there, among those found. The cores' own bands keep their filling.", "cell": "A periodic cell of 896 atoms, 12.3 Å long along the line, has two straight dislocations of opposite sign, joined by a ribbon of single Shockley stacking fault. Each lies 19 Å from the nearest other, and the cell was strained to cancel its mean stress, except along the line. The two cores are chemically unlike. One dislocation takes the defect.", "method": "Plane-wave PAW DFT in our DFT code, at 0 K, with no vibrations or spin–orbit coupling. Every run has a cutoff of 330 eV (the middle of its fade, and below the program's default for many elements) and Gaussian smearing of 0.01 eV. r²SCAN relaxed the structures, at its own lattice. The values in HSE06 and a dielectric-dependent r²SCAN hybrid (15.1% exact exchange, which is 1/ε∞ in r²SCAN) are single points on those. Each supercell's energy follows our DFT code's search for lower electronic states, magnetic ones included. The reference is a perfect supercell of 896 atoms with the same length along the line. Forces are under 0.02 eV/Å, at the k-point (¼, ¼, ¼). Charged cells have Kumagai and Oba's correction, with r²SCAN's static permittivity (a mean of 10.0), and the two cells are aligned by the potential at the atoms farthest from the cores. A charge counts only where our own test finds its carriers bound to the defect, and not spread through the cell or along a core. A carrier that only a hybrid's own relaxation would trap is missed.", "search": "At the core the learned potential PET-MAD made 64 relaxations, from unlike sites and from random leaps. At each charge of the main search another learned potential relaxed 44 starts. DFT relaxed 34 structures: the lowest of those and some sites picked for their strain or bonding, and at other charges its own lowest and some with a bond opened. The perfect crystal was searched likewise, with 8 in DFT.", "known_errors": "This kind of calculation missed its small check against measurements. In Si, r²SCAN binds neutral O 44% and neutral B 90% more strongly than measured, and neutral Au 53% more weakly, though measurements average over sites. A weaker check of sites, mostly against images of nitride alloys, passed with 9 of 10: in eight cases in GaN, AlN and diamond (four from one experiment) r²SCAN puts the solute on the observed side of the core, as its size alone would, and in GaN it picks the dislocation that gathers more Al, but not the one that gathers more Mg. Binding energies in other hosts, and the charge levels, are unchecked. In 15 repeats, a cell with 1.8 times the atoms changed r²SCAN's binding by 0.025 eV (3%) on average, and by up to 0.08 eV (20%) for a charged dopant in GaAs. In 5, a longer line changed it by 0.016 eV (1%) on average. In 29 random cases, two searches from different seeds, one twice as wide and neither with exchanges of atoms, gave main values within 0.05 eV in 25. For a vacancy and an interstitial in SiC they differed by 0.6 and 0.7 eV (19 and 66%). In 6 cases the energy at some charge differed by over 0.1 eV, so the other charges and the levels are less sure. On 67 bindings in 14 semiconductors, r²SCAN in VASP differed by 0.024 eV (2%) on average, and at most by 0.18 eV (43%), for Cu in InP. That leaves out five in which VASP ended in another spin state, and those in which it gave no value. In 58 tests of r²SCAN, PBEsol and RPBE on small cells, these settings gave forces within 0.5% of those at 600 eV with the default cores.", "charge": {"at_the_core": 0, "in_the_perfect_crystal": 0}, "binding_energy_eV": {"r²SCAN": 1.44, "HSE06": 1.39, "dielectric-dependent r²SCAN hybrid": 1.48}, "agreement": "All find attraction. They span 0.09 eV, or 6% of their mean size.", "by_charge": {"+2": {"r²SCAN at the core": "3 C at 1.51–1.52 Å, 0.0 μB", "r²SCAN in the perfect crystal": "leaves holes in a band"}, "+1": {"r²SCAN at the core": "3 C at 1.54–1.58 Å, 1.0 μB", "r²SCAN in the perfect crystal": "not calculated"}, "0": {"r²SCAN at the core": "3 C + 1 Si at 1.62–2.09 Å, 0.0 μB", "r²SCAN in the perfect crystal": "4 C at 1.67–1.68 Å, 0.0 μB", "binding_eV": {"r²SCAN": 1.44, "HSE06": 1.39}}, "−2": {"r²SCAN at the core": "leaves electrons in a band", "r²SCAN in the perfect crystal": "leaves electrons in a band"}}, "charge_levels": {"about": "Transitions between the charges that count, in eV above the perfect crystal's valence edge, so with no shallow, hydrogen-like ones. HSE06 has only the charges that r²SCAN makes stable in or near its gap, at the core or in the crystal. The core's are given only within the window in which the clean core stays neutral, as judged by the clean array's bands and by opening a bond to trap two carriers.", "r²SCAN": {"crystal's_gap": 2.61, "in_the_perfect_crystal": "none found", "window": [0.48, 2.4], "at_the_core": {"+2/0": 0.59}, "binding_eV_with_the_Fermi_level_at_the_window's_ends": [1.67, 1.44]}, "HSE06": {"crystal's_gap": 3.14, "in_the_perfect_crystal": "none found", "window": [0.6, 2.91], "at_the_core": {"+2/0": 0.93}, "binding_eV_with_the_Fermi_level_at_the_window's_ends": [2.05, 1.39]}}, "by_place": {"about": "r²SCAN's binding at each unlike place that it relaxed, with the charge 0 there and in the perfect crystal. The crystal has hexagonal and cubic sites, and the reference is the lower, so a place of the other sort includes their difference.", "columns": ["x from the core's middle (Å)", "y", "the clean site's volume (% over the crystal's)", "nearest atoms", "binding (eV)"], "rows": [[-2.4, 0.7, 14.5, "3 C + 1 Si at 1.62–2.09 Å", 1.44], [0.4, 0.7, 11.1, "3 C + 1 Si at 1.63–2.12 Å", 1.44], [-0.4, 0.7, 11.0, "3 C + 1 Si at 1.63–2.10 Å", 1.4], [2.5, 0.7, 12.3, "3 C + 1 Si at 1.62–2.08 Å", 1.39], [1.8, 3.1, -5.3, "4 C at 1.63–1.68 Å", 0.79], [5.4, 10.5, 0.2, "4 C at 1.67–1.68 Å", 0.1, "between the dislocations"]]}, "structures_in_r²SCAN": {"about": "Of the main states. Atoms are given in Å from the guest, with z along the line, and at the core y normal to (0001). The crystal's nearest neighbours are 1.89 Å apart. A Löwdin charge depends on its basis, and suits only a comparison of the two places.", "clean_core": {"period_ang": 6.16, "in_6.16_ang_of_line": {"rings_of_3_4_5_or_7_atoms": {"5": 4, "7": 8}, "atoms_without_their_four_usual_neighbours": {"Si bonded to 3 C and 1 Si": 4}}, "shortest_and_longest_bonds_ang": {"Si–C": [1.83, 2.04], "Si–Si": [2.33, 2.33]}, "least_and_greatest_bond_angle_deg": [94, 134]}, "at_the_core": {"ang_from_the_core's_middle": 2.5, "side": "the extra half-plane's (compressed)", "clean_site's_Voronoi_volume_percent_over_the_crystal's": 14.5, "clean_site's_neighbours": {"C": 3, "Si": 1}, "electron's_potential_energy_at_the_clean_site_over_the_far_atoms'_eV": 0.41, "nearest_atoms": "3 C + 1 Si at 1.62–2.09 Å", "ang_off_its_site": 0.08, "host_atoms_that_moved_over_0.3_bonds": 0, "Lowdin_charge_e": -0.15, "moment_added_to_the_cell_muB": 0.0, "atoms": ["C 0.00 0.00 0.00", "C -0.77 -0.72 -1.24", "C -0.17 1.62 0.17", "C -0.57 -0.72 1.47", "Si 1.90 -0.05 -0.86", "Si 1.55 2.39 0.28", "Si -1.02 2.32 -1.34", "Si 0.01 -0.17 -2.88", "Si -2.57 -0.20 -1.33", "Si -0.43 -2.64 -1.30", "Si -2.50 -0.20 1.66", "Si -1.01 2.30 1.73", "C 2.98 -0.81 0.41", "Si -0.38 -2.64 1.65", "Si 0.05 -0.17 3.19", "C 2.38 1.74 -1.25", "C 1.76 -0.80 -2.64", "C -0.15 1.72 -2.88"]}, "in_the_perfect_crystal": {"nearest_atoms": "4 C at 1.67–1.68 Å", "ang_off_its_site": 0.01, "host_atoms_that_moved_over_0.3_bonds": 0, "Lowdin_charge_e": 0.11, "moment_added_to_the_cell_muB": 0.0, "relaxation_volume_from_the_cell's_pressure_ang3": -9.8, "atoms": ["C 0.00 0.00 0.00", "C -1.57 -0.56 0.00", "C 0.79 -0.56 1.37", "C 0.79 -0.56 -1.37", "C 0.00 1.68 0.00", "Si -2.61 0.00 -1.52", "Si -2.61 0.00 1.52", "Si 2.62 0.00 1.50", "Si 2.62 0.00 -1.50", "Si -0.88 2.46 -1.52", "Si -0.88 2.46 1.52", "Si 1.76 2.46 0.00", "Si -0.01 0.00 3.03", "Si -0.01 0.00 -3.03", "Si -1.73 -2.49 0.00", "Si 0.87 -2.49 1.50", "Si 0.87 -2.49 -1.50", "C 0.00 -3.18 0.00"]}}, "run_times": ["r²SCAN relaxation of the host alone in the dipole's cell, with a search for lower electronic states, in our DFT code (896 atoms): 516 s on 32 vCPUs (AMD EPYC).", "a search of a defect's sites and shapes, with the learned potential PET-MAD, 2 runs (896 atoms): 323 to 326 s each on 16 vCPUs (AMD EPYC).", "r²SCAN relaxation of the defect in the dipole's cell, with a search for lower electronic states, in our DFT code, 33 runs (896 atoms): 31 to 210 s each on one H100.", "relaxations with a learned potential, and not DFT, 7 runs (896 atoms): 5 to 16 s each on one shared H100.", "r²SCAN relaxation of the defect in the dipole's cell, with a search for lower electronic states, in our DFT code (896 atoms): 1,026 s on 32 vCPUs (AMD EPYC 9755).", "HSE06 single point of the defect in the dipole's cell, with a search for lower electronic states, in our DFT code, 2 runs (896 atoms): 59 to 60 s each on one H100.", "HSE06 single point of the host alone in the dipole's cell, with a search for lower electronic states, in our DFT code (896 atoms): 58 s on one H200.", "r²SCAN relaxation of carriers that the clean core traps, in the dipole's cell, with a search for lower electronic states, in our DFT code, 2 runs (896 atoms): 600 to 648 s each on 32 vCPUs (AMD EPYC).", "HSE06 single point of carriers that the clean core traps, in the dipole's cell, with a search for lower electronic states, in our DFT code (896 atoms): 62 s on one H200.", "dielectric-dependent r²SCAN hybrid single point of the defect in the dipole's cell, with a search for lower electronic states, in our DFT code (896 atoms): 91 s on one H100.", "dielectric-dependent r²SCAN hybrid single point of the host alone in the dipole's cell, with a search for lower electronic states, in our DFT code (896 atoms): 86 s on one H100.", "r²SCAN relaxation of the host alone in the perfect supercell, with a search for lower electronic states, in our DFT code (896 atoms): 455 s on 32 vCPUs (AMD EPYC).", "r²SCAN relaxation of the defect in the perfect supercell, with a search for lower electronic states, in our DFT code, 8 runs (896 atoms): 30 to 40 s each on one H100.", "HSE06 single point of the defect in the perfect supercell, with a search for lower electronic states, in our DFT code (896 atoms): 62 s on one H100.", "HSE06 single point of the host alone in the perfect supercell, with a search for lower electronic states, in our DFT code (896 atoms): 61 s on one H200.", "dielectric-dependent r²SCAN hybrid single point of the defect in the perfect supercell, with a search for lower electronic states, in our DFT code (896 atoms): 85 s on one H100.", "dielectric-dependent r²SCAN hybrid single point of the host alone in the perfect supercell, with a search for lower electronic states, in our DFT code (896 atoms): 88 s on one H100."]}